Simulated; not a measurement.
{"series": "Decomposition of M(N(CH3)2)3 in the gas", "what_changes": "the metal M", "about": "These values are gathered from the members' own records, and the series may have further members that aren't given here. A pair of members is compared in the methods that have both. The methods disagree on it if two put it in opposite orders, each by more than any stated margin, and it's otherwise too close to tell if one is within that margin. Signs are counted likewise. A percentage is null where the mean size is within the margin. Agreement between methods doesn't show that they're right.", "quantities": [{"quantity": "log10 of the forward rate per second of the first step of decomposition, or of a ceiling on it, at 300 °C", "methods_and_checks": ["Single points in Gaussian bases in the DFT code, on PBE0-D3(BJ) structures, for the single steps that a search with the learned potential OrbMol-v2 found likeliest. Saddles have transition-state theory's rates, and bonds that break without one a ceiling, from rejoining at every collision. The rates are for 10 Pa of the vapour in 100 Pa of N2, and are forward ones alone, so less is lost where the products rejoin. Surfaces, chains and routes of several steps aren't counted, and can be far faster. Against 5 measured rates of silanes' and aluminium alkyls' eliminations at high pressure, the rates were off by a mean factor of 18.1 in ωB97M-V, 19.8 in PBE0-D3(BJ) and 86.0 in r²SCAN-D4. As free-energy barriers, in ωB97M-V, 8 differences between them of over 0.2 eV (0.68 on average) were 29% off, and 100% had the right sign. So ωB97M-V missed our pass mark (tenfold, with differences under 50% off and 85% right in sign). No transition metal's rate was checked, nor the slowing at low pressure."], "members": [{"member": "Al(N(CH3)2)3", "note": "In ωB97M-V at 300 °C the fastest is Al(N(CH3)2)3 → AlH(N(CH3)2)2 + CH3NCH2, which has the rate of its saddle. The vapour is then mostly oligomers, whose own channels weren't calculated, so this is only the route through the few single molecules, and not the vapour's rate. Its own record has doubts.", "ωB97M-V": -5.0, "PBE0-D3(BJ)": -4.3, "r²SCAN-D4": -3.2, "ωB97M(2)": -5.0, "CCSD(T)": -5.3}, {"member": "Sc(N(CH3)2)3", "note": "In ωB97M-V at 300 °C the fastest is Sc(N(CH3)2)3 → ScH(N(CH3)2)2 + CH3NCH2, which has only a ceiling. The vapour is then mostly oligomers, whose own channels weren't calculated, so this is only the route through the few single molecules, and not the vapour's rate. Its own record has doubts.", "ωB97M-V": -2.8, "PBE0-D3(BJ)": -3.9, "r²SCAN-D4": -3.2, "ωB97M(2)": -3.7, "CCSD(T)": -3.6}], "agreement": {"margin": 0.5, "all methods": {"on_each_member's_sign": {"agree": 2, "disagree": 0}, "on_each_pair's_order": {"agree": 0, "disagree": 0, "too_close_to_tell": 1}}, "PBE0-D3(BJ) against ωB97M-V": {"on_each_member's_sign": {"agree": 2, "disagree": 0}, "on_each_pair's_order": {"agree": 0, "disagree": 0, "too_close_to_tell": 1}, "mean_difference": -0.2, "mean_absolute_difference_as_percent_of_the_mean_size": 23.1, "mean_absolute_difference_in_changes_between_members_as_percent_of_their_mean_size": 81.8}, "r²SCAN-D4 against ωB97M-V": {"on_each_member's_sign": {"agree": 2, "disagree": 0}, "on_each_pair's_order": {"agree": 0, "disagree": 0, "too_close_to_tell": 1}, "mean_difference": 0.7, "mean_absolute_difference_as_percent_of_the_mean_size": 28.2, "mean_absolute_difference_in_changes_between_members_as_percent_of_their_mean_size": 100.0}, "ωB97M(2) against ωB97M-V": {"on_each_member's_sign": {"agree": 2, "disagree": 0}, "on_each_pair's_order": {"agree": 1, "disagree": 0}, "mean_difference": -0.45, "mean_absolute_difference_as_percent_of_the_mean_size": 11.5, "mean_absolute_difference_in_changes_between_members_as_percent_of_their_mean_size": 40.9}, "CCSD(T) against ωB97M-V": {"on_each_member's_sign": {"agree": 2, "disagree": 0}, "on_each_pair's_order": {"agree": 1, "disagree": 0}, "mean_difference": -0.55, "mean_absolute_difference_as_percent_of_the_mean_size": 14.1, "mean_absolute_difference_in_changes_between_members_as_percent_of_their_mean_size": 22.7}}}]}